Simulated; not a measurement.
{"formula": "Ra2CdSb2", "space_group": "Ibam", "property": "orbital make-up of the electronic states", "method": {"name": "r²SCAN+rVV10, with Löwdin's projections of the states", "program": "our DFT code", "known_error": "In our tests on 61 crystals, our DFT code and VASP agreed within 0.05 eV on a centre and 1 point on a share nine times in ten, but another choice of orbitals often changes a share by 10 to 60% of itself, and typically moves a centre by 0.1 eV, or by 0.3 for an early metal's d and 0.7 for a metal's p."}, "notes": ["Our DFT code projects the states on free atoms' orbitals, made orthogonal by Löwdin's method, and our own script averages over energy, so counts and shares are approximate.", "A shell's centre is the mean energy of the middle 80% of its filled states, over all its element's atoms, and its marks are the means around their 10% and 90% points. Its count includes its share of the bonds, so a formally empty shell has one too.", "In our tests against measurement (in arXiv:1505.05245 and arXiv:2007.11150), r²SCAN put the d states of Zn and Cd 1.6 to 3.2 eV too high.", "Energies are from the valence-band top, and states are counted down to −17 eV. A shell may have gaps between its marks, so its centre is a mean and needn't be a level. Weight in a distant band can pull a mark far out, and the centre too.", "The shares of the highest filled and the lowest empty state are means over any states that are degenerate with them. Those within 0.3 eV can differ, since a flatter band nearby can outweigh that state.", "The rest of the states lies in shells that aren't named, such as most elements' outer s, or in no orbital, as between the atoms. Most metals' empty p shells aren't projected on, so their neighbours' counts and shares take in part of that weight.", "The empty d shell of Ra is projected on for the shares, and not for the counts.", "The d shell of Ra is wide enough to take in part of the neighbours' states, so its weight in the filled states can be too high.", "These states are calculated without spin–orbit coupling, which would split Sb 5p.", "The remaining notes are on the crystal's structure and ground state.", "Nearly all the compounds of Ra from which the hull is built are copies of like elements' compounds, so a missing competing phase is likelier than usual.", "Without spin–orbit coupling, a narrow gap in r²SCAN+rVV10 of a compound of Sb, Te, Hg or Tl can be too wide as well as too narrow.", "With spin–orbit coupling a gap in r²SCAN+rVV10 is usually too narrow, so it needn't be nearer the real one than the gap without."], "values": {"filled_shells": {"Cd 4d": {"electrons_per_atom": 10.0, "centre_eV": -8.95, "lower_mark_eV": -9.4, "upper_mark_eV": -8.3}, "Sb 5s": {"electrons_per_atom": 1.8, "centre_eV": -8.3, "lower_mark_eV": -9.7, "upper_mark_eV": -6.5}, "Sb 5p": {"electrons_per_atom": 4.8, "centre_eV": -1.37, "lower_mark_eV": -3.5, "upper_mark_eV": -0.4}}, "shares_within_0.3_eV_of_the_valence_band_top_percent": {"Sb 5p": 84, "Ra 6d": 10, "Cd 4d": 1, "the rest": 4}, "shares_within_0.3_eV_of_the_conduction_band_bottom_percent": {"Ra 6d": 54, "Sb 5p": 22, "Sb 5s": 1, "the rest": 23}, "shares_of_the_highest_filled_state_percent": {"Sb 5p": 92, "Ra 6d": 2, "Cd 4d": 1, "Sb 5s": 1, "the rest": 4}, "shares_of_the_lowest_empty_state_percent": {"Ra 6d": 45, "Sb 5p": 27, "the rest": 28}}, "structure": {"cell": {"a": 7.516, "b": 14.709, "c": 7.26}, "sites": [["Ra", "8j", 0.1975, 0.3613, 0], ["Cd", "4a", 0, 0, 0.25], ["Sb", "8j", 0.212, 0.113, 0]], "relaxed_in": "r²SCAN+rVV10", "starting_structure": "a guess, made by putting other elements into another crystal's structure, with its cell estimated from like compounds, by learned potentials and a fit to DFT's volumes"}, "ground_state": {"method": "r²SCAN+rVV10", "program": "our DFT code", "energy_above_hull_meV_per_atom": 0, "magnetic_order": "none"}, "run_times": {"this_property": ["Our DFT code, r²SCAN+rVV10 single point with density of states, 2 runs (10 atoms, 5×5×5 k-mesh, 9×9×9 k-mesh for the density of states): 97 s each on 16 vCPUs (Intel Xeon).", "Of these, the runs added for the analysis of the shells (methods run: r²SCAN+rVV10) used 26 vCPU-minutes.", "Of these, the runs added for the analysis of the band edges (methods run: r²SCAN+rVV10) used 26 vCPU-minutes.", "A calculation may also rest on runs that weren't added for it."]}}